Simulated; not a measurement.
{"formula": "In4AsP3", "space_group": "P-43m", "property": "a dopant's or impurity's charge states, levels and formation energy", "of": {"defect": "O on P's site"}, "series": ["Guests on P's site in In4AsP3 (P-43m)", "O on P's site in different crystals"], "results": {"r²SCAN+rVV10": {"method": {"name": "r²SCAN+rVV10 supercell at one k-point, searched from several starting structures in PBEsol, corrected for its size, and set against HSE06's band edges, with the energies of the states that are stable or nearly so from a larger supercell of 96 atoms at four k-points", "program": "VASP 6.6.1 for the supercells and the alignment of the band edges, and our DFT code for the host's permittivities, gap in HSE06 and competing phases, with our own scripts for the search, the relaxations and the size correction", "known_error": "As it's run here, 16 levels of single donors were 0.12 eV from measured ones on average, or 39% of their mean depth. It gave no value for 4 more, which may be the harder ones. The tests of the method as it's run here weren't blind: the calculation, and our rules for which values count, were refined after results on those cases had been seen, though nothing was fitted to them. With earlier builds and no larger supercell, a blind test missed our pass mark on 20 donors, whose depths were 0.15 eV from measured ones on average (75% of the mean depth). Formation energies were checked only for 8 interstitial 3d metals in Si, and were 0.43 eV (16%) from measured ones on average, and mostly too low.", "formation_energies": "They are VASP's, all raised by 0.09 eV, which is our DFT code's difference from it on single points at a charge of +1, each with its own elements. That is because VASP's PAW files here are lighter."}, "values": {"host_band_gap_in_HSE06_eV": 1.15, "stable_charges": [1, 0, -1], "transition_levels": [{"charges": "+1/0", "above_valence_band_eV": 0.94, "below_conduction_band_eV": 0.21}, {"charges": "0/-1", "above_valence_band_eV": 1.07, "below_conduction_band_eV": 0.08}], "formation_energy_with_fermi_level_at_valence_band_top_eV": {"+1": 1.01, "0": 1.95, "-1": 3.02}, "formation_energy_with_fermi_level_in_mid_gap_eV": 1.59, "growth_for_these_energies": {"favours_the_defect": "most", "chemical_potentials_from_elements_at_0_K_eV": {"O": -3.3, "P": -0.7}, "in_equilibrium_with": ["elemental In", "solid InP from the Materials Project", "solid In₂O(PO₄) from the Materials Project"]}, "unpaired_electrons": {"+1": 0, "0": 1, "-1": 0}}, "bader_charges": {"method": "Bader's partition of r²SCAN+rVV10's density in our DFT code, on VASP's structures and spins, in units of e. They are usually much smaller than formal charges.", "by_the_cell's_charge": {"+1": {"guest": -1.25, "atom_that_it_replaces": -0.96, "nearest_neighbours": [{"element": "In", "count": 4, "mean_charge": 1.07, "in_the_perfect_crystal": 0.93}]}, "0": {"guest": -1.27, "atom_that_it_replaces": -0.96, "nearest_neighbours": [{"element": "In", "count": 4, "mean_charge": 1.02, "in_the_perfect_crystal": 0.93}]}, "−1": {"guest": -1.27, "atom_that_it_replaces": -0.96, "nearest_neighbours": [{"element": "In", "count": 4, "mean_charge": 0.96, "in_the_perfect_crystal": 0.93}]}}}, "second_code": {"method": "Our DFT code repeated the stable states in r²SCAN+rVV10 as single points on VASP's structures and spins, with its own PAW files and its own energies of the elements. It then searched each for a lower electronic state, with the spin free and the atoms held. The structures, the band edges, any change in a larger supercell and any hydrogen-like estimate are taken from the first calculation, so those aren't checked.", "levels_above_valence_band": {"(+1/0)": {"VASP_eV": 0.94, "dft_eV": 0.94, "difference_as_percent_of_the_gap": 0.3}, "(0/−1)": {"VASP_eV": 1.07, "dft_eV": 1.06, "difference_as_percent_of_the_gap": -0.4}}, "formation_energy_from_the_elements_in_mid_gap": {"VASP_eV": -1.09, "dft_eV": -1.0, "difference_as_percent": 8.2}, "search_by_charge": {"+1": "It found no state more than 0.05 eV lower.", "0": "It found no state more than 0.05 eV lower.", "−1": "It found no state more than 0.05 eV lower."}}, "g0w0": {"method": "Our DFT code ran G₀W₀ from r²SCAN, without spin–orbit coupling, on the host's own cell, with a k-mesh of 3×3×3, and on the defect's closed shells, with the supercell's 48 sites and one k-point. A closed shell's quasiparticle gives the level with the atoms held, and our own code corrects that for the cell's size, taking its charge as a point. VASP's energy of the relaxation that follows is added where an electron leaves, and subtracted where one arrives. A level that takes several electrons at once is the mean of its steps. These levels weren't converged in the cell's size or checked against measurements, and a d or f level can depend strongly on the functional from which G₀W₀ starts.", "host's_gap_eV": 1.12, "levels": {"(+1/0)": {"r²SCAN+rVV10's_level_as_percent_of_HSE06's_gap": 82, "G₀W₀'s_level_above_its_valence_band_eV": 1.06, "as_percent_of_its_gap": 94, "steps": [{"from_charge": 1, "to_charge": 0, "G₀W₀'s_level_with_the_atoms_held_eV": 1.31, "r²SCAN+rVV10's_relaxation_energy_eV": 0.1, "change_in_a_larger_supercell_eV": -0.16}]}, "(0/−1)": {"r²SCAN+rVV10's_level_as_percent_of_HSE06's_gap": 93, "G₀W₀'s_level_above_its_valence_band_eV": 1.1, "as_percent_of_its_gap": 98, "steps": [{"from_charge": -1, "to_charge": 0, "G₀W₀'s_level_with_the_atoms_held_eV": 0.69, "r²SCAN+rVV10's_relaxation_energy_eV": 0.41, "change_in_a_larger_supercell_eV": 0.01}]}}}}, "HSE06": {"method": {"name": "HSE06 supercell at one k-point, with the atoms relaxed from where r²SCAN+rVV10 left them after a search in PBEsol, and corrected for its size, with r²SCAN+rVV10's changes of energy in a larger supercell of 96 atoms at four k-points", "program": "Our DFT code, after the semilocal runs in VASP 6.6.1, with our own scripts for the search, the relaxations and the size correction", "known_error": "As it's run here, 19 levels of single donors were 0.10 eV from measured ones on average, or 32% of their mean depth. It gave no value for 1 more, which may be the harder ones. The tests of the method as it's run here weren't blind: the calculation, and our rules for which values count, were refined after results on those cases had been seen, though nothing was fitted to them. With an earlier build of VASP, no larger supercell and the atoms held, a blind test missed our pass mark on 20 donors, whose depths were 0.13 eV from measured ones on average (59% of the mean depth)."}, "values": {"host_band_gap_eV": 1.15, "stable_charges": [1, 0, -1], "transition_levels": [{"charges": "+1/0", "above_valence_band_eV": 1.01, "below_conduction_band_eV": 0.14}, {"charges": "0/-1", "above_valence_band_eV": 1.05, "below_conduction_band_eV": 0.09}]}}, "DD-RSH-CAM": {"method": {"name": "DD-RSH-CAM supercell at one k-point, with the atoms relaxed from where r²SCAN+rVV10 left them after a search in PBEsol, and corrected for its size, with r²SCAN+rVV10's changes of energy in a larger supercell of 96 atoms at four k-points", "program": "Our DFT code, after the semilocal runs in VASP 6.6.1, with our own scripts for the search, the relaxations and the size correction", "known_error": "As it's run here, 20 levels of single donors were 0.15 eV from measured ones on average, or 50% of their mean depth, and mostly too deep. The tests of the method as it's run here weren't blind: the calculation, and our rules for which values count, were refined after results on those cases had been seen, though nothing was fitted to them. With an earlier build of VASP, no larger supercell and the atoms held, a blind test missed our pass mark on 17 donors, whose depths were 0.19 eV from measured ones on average (79% of the mean depth)."}, "values": {"host_band_gap_eV": 1.18, "stable_charges": [1, 0, -1], "transition_levels": [{"charges": "+1/0", "above_valence_band_eV": 0.98, "below_conduction_band_eV": 0.19}, {"charges": "0/-1", "above_valence_band_eV": 1.09, "below_conduction_band_eV": 0.09}], "capture_of_a_carrier": {"check_of_the_relaxation_energy": {"method": "r²SCAN+rVV10 in VASP, on its own structures, corrected for each cell's size", "in_the_first_supercell_at_one_k_point_eV": 0.14, "in_96_atoms_with_four_k_points_eV": 0.13}, "charge_before": 0, "captures": "hole", "zero_phonon_line_eV": 0.98, "relaxation_energy_eV": 0.12, "mean_phonon_energy_meV": null, "huang_rhys_factor": null, "classical_barrier_to_nonradiative_capture_eV": null, "emission_peak_if_radiative_eV": 0.87, "emission_width_at_300_K_eV": 0.18}}}}, "formation_energy_from_the_elements_in_mid_gap": {"about": "The guest comes from its element at 0 K, and any atom that it replaces returns to its own, so no compound limits their chemical potentials. The Fermi level is in the middle of HSE06's gap, and each method has its own lowest charge there. The elements have r²SCAN's structures and magnetic orders in each method, but for weak moments and moves worth under 0.05 eV, and any change that r²SCAN found in a larger supercell is added in each. Unless it's noted otherwise, the r²SCAN and rev-vdW-DF2 values are VASP's, shifted by our DFT code's difference from it on single points in r²SCAN. The HSE06 value comes from the same code and supercells as its levels, with no dispersion forces. The rev-vdW-DF2 value comes from single points in VASP on r²SCAN's structures and spins, at each charge within 0.5 eV of the lowest in r²SCAN. HSE06's and rev-vdW-DF2's formation energies haven't been checked against measurements.", "r²SCAN+rVV10": {"program": "VASP, shifted towards our DFT code", "charge": 1, "energy_eV": -1.0}, "HSE06": {"program": "our DFT code", "charge": 1, "energy_eV": -0.64, "by_charge_with_fermi_level_at_valence_band_top_eV": {"+1": -1.22, "0": -0.21, "−1": 0.84}}, "rev-vdW-DF2": {"program": "VASP, shifted towards our DFT code", "charge": 1, "energy_eV": -1.33}, "agreement": {"on_the_sign": "they agree", "spread_eV": 0.69, "spread_as_percent_of_the_mean_size": 70}}, "explaining_quantities": {"about": "These are for the first supercell, and the charges that came out stable, except those whose energy is only an estimate. Each functional relaxes from the last one's structure, and stops once it's predicted to gain under 8 meV more (16 in r²SCAN, after its first step), so distances may be a few hundredths of an Å off its own minimum, or still the last one's. One k-point can split bonds that should be equal, by as much as 6% for a soft centre in a narrow gap, and so a splitting of that size doesn't show a real distortion. A guest's move off its site may be false too. Orbitals are Kohn–Sham ones at the supercell's one k-point, which misses the band edges, and count from that functional's own valence-band top with no correction for the cell's charge, so they aren't transition levels. The nearest atoms needn't all be bonded.", "host_band_edges_on_r²SCAN+rVV10's_structure_with_the_mean_potentials_aligned": {"r²SCAN+rVV10": {"valence_band_top_eV": 0.0, "conduction_band_bottom_eV": 0.81}, "HSE06": {"valence_band_top_eV": -0.21, "conduction_band_bottom_eV": 0.93}}, "host_static_permittivity_in_r²SCAN_principal_values": [13.2, 13.2, 13.2], "r²SCAN+rVV10": {"moments_and_shares": "within VASP's atomic spheres", "nearest_atoms_of_the_replaced_atom_Å": {"In": [2.56, 2.56, 2.56, 2.56]}, "by_charge": {"+1": {"no_atom_moved_in_this_functional": true, "nearest_atoms_Å": {"In": [2.32, 2.33, 2.33, 2.34]}, "guest_off_its_site_Å": 0.01, "largest_move_of_a_host_atom_Å": 0.23, "the_cell's_moment_μB": 0, "highest_filled_orbital": {"eV": -0.58, "percent_on_the_guest": 0}, "lowest_empty_orbital": {"eV": 1.02, "percent_on_the_guest": 7}}, "0": {"no_atom_moved_in_this_functional": true, "nearest_atoms_Å": {"In": [2.29, 2.29, 2.29, 2.3]}, "guest_off_its_site_Å": 0.0, "largest_move_of_a_host_atom_Å": 0.27, "the_cell's_moment_μB": 1, "moment_on_the_guest_μB": 0.02, "highest_filled_orbital": {"eV": 0.91, "percent_on_the_guest": 7}, "lowest_empty_orbital": {"eV": 1.14, "percent_on_the_guest": 7}}, "-1": {"nearest_atoms_Å": {"In": [2.15, 2.15, 2.49, 2.5]}, "guest_off_its_site_Å": 0.56, "largest_move_of_a_host_atom_Å": 0.61, "the_cell's_moment_μB": 0, "highest_filled_orbital": {"eV": 0.42, "percent_on_the_guest": 16}, "lowest_empty_orbital": {"eV": 1.91, "percent_on_the_guest": 6}}}}, "HSE06": {"moments_and_shares": "Hirshfeld's and Voronoi's, in our DFT code", "nearest_atoms_of_the_replaced_atom_Å": {"In": [2.56, 2.56, 2.56, 2.56]}, "by_charge": {"+1": {"nearest_atoms_Å": {"In": [2.34, 2.34, 2.34, 2.36]}, "guest_off_its_site_Å": 0.01, "largest_move_of_a_host_atom_Å": 0.22, "the_cell's_moment_μB": 0, "highest_filled_orbital": {"eV": -0.61, "percent_on_the_guest": 0}, "lowest_empty_orbital": {"eV": 1.45, "percent_on_the_guest": 12}}, "0": {"nearest_atoms_Å": {"In": [2.3, 2.3, 2.3, 2.3]}, "guest_off_its_site_Å": 0.0, "largest_move_of_a_host_atom_Å": 0.26, "the_cell's_moment_μB": 1, "moment_on_the_guest_μB": 0.04, "highest_filled_orbital": {"eV": 1.05, "percent_on_the_guest": 12}, "lowest_empty_orbital": {"eV": 1.56, "percent_on_the_guest": 12}}, "-1": {"nearest_atoms_Å": {"In": [2.09, 2.1, 2.62, 2.62]}, "guest_off_its_site_Å": 0.66, "largest_move_of_a_host_atom_Å": 0.6, "the_cell's_moment_μB": 0, "highest_filled_orbital": {"eV": 0.32, "percent_on_the_guest": 12}, "lowest_empty_orbital": {"eV": 2.33, "percent_on_the_guest": 5}}}}, "DD-RSH-CAM": {"moments_and_shares": "Hirshfeld's and Voronoi's, in our DFT code", "nearest_atoms_of_the_replaced_atom_Å": {"In": [2.56, 2.56, 2.56, 2.56]}, "by_charge": {"+1": {"no_atom_moved_in_this_functional": true, "nearest_atoms_Å": {"In": [2.32, 2.33, 2.33, 2.34]}, "guest_off_its_site_Å": 0.01, "largest_move_of_a_host_atom_Å": 0.23, "the_cell's_moment_μB": 0, "highest_filled_orbital": {"eV": -0.6, "percent_on_the_guest": 0}, "lowest_empty_orbital": {"eV": 1.5, "percent_on_the_guest": 12}}, "0": {"nearest_atoms_Å": {"In": [2.28, 2.28, 2.29, 2.29]}, "guest_off_its_site_Å": 0.0, "largest_move_of_a_host_atom_Å": 0.28, "the_cell's_moment_μB": 1, "moment_on_the_guest_μB": 0.05, "highest_filled_orbital": {"eV": 1.0, "percent_on_the_guest": 12}, "lowest_empty_orbital": {"eV": 1.6, "percent_on_the_guest": 12}}, "-1": {"nearest_atoms_Å": {"In": [2.08, 2.08, 2.54, 2.54]}, "guest_off_its_site_Å": 0.61, "largest_move_of_a_host_atom_Å": 0.6, "the_cell's_moment_μB": 0, "highest_filled_orbital": {"eV": 0.36, "percent_on_the_guest": 10}, "lowest_empty_orbital": {"eV": 2.38, "percent_on_the_guest": 5}}}}}, "structure": {"host": {"relaxed_in": "r²SCAN+rVV10", "relaxed_by": "our DFT code", "cell": {"a": 5.934}, "sites": [["In", "4e", 0.2539, 0.2539, 0.2539], ["As", "1a", 0, 0, 0], ["P", "3c", 0, 0.5, 0.5]], "starting_structure": "an ordered model of a disordered alloy, made by putting other elements into a structure from the Materials Project or the Crystallography Open Database and relaxing it with the learned potential PET-OMat"}, "defect_in_r²SCAN+rVV10": {"supercell_vectors_Å": [[-5.934, -5.934, 5.934], [-5.934, 5.934, 5.934], [-5.934, 0.0, -11.868]], "the_16_nearest_atoms_from_the_guest_by_charge_Å": {"+1": [["In", 1.37, 1.32, 1.33], ["In", 1.38, -1.32, -1.33], ["In", -1.39, 1.33, -1.32], ["In", -1.39, -1.33, 1.35], ["As", -0.03, -2.89, -2.89], ["As", 0.02, -2.89, 2.9], ["As", 0.01, 2.89, -2.91], ["P", 2.9, -2.9, 0.02], ["P", -2.91, -2.89, -0.01], ["P", 2.91, 2.9, -0.02], ["As", -0.01, 2.9, 2.91], ["P", 2.91, -0.01, 2.9], ["P", -2.92, -0.01, -2.9], ["P", -2.92, 2.91, 0.03], ["P", 2.91, 0.02, -2.93], ["P", -2.92, 0.02, 2.94]], "0": [["In", 1.37, 1.3, 1.29], ["In", 1.37, -1.29, -1.3], ["In", -1.37, -1.29, 1.31], ["In", -1.37, 1.3, -1.3], ["As", 0.0, -2.89, 2.9], ["As", 0.01, -2.89, -2.9], ["As", 0.02, 2.9, 2.9], ["As", -0.01, 2.9, -2.9], ["P", -2.92, -2.9, 0.01], ["P", 2.92, -2.9, -0.01], ["P", 2.92, 0.02, 2.91], ["P", 2.92, 2.92, -0.01], ["P", -2.92, 2.93, 0.0], ["P", -2.93, 0.02, -2.92], ["P", -2.93, 0.0, 2.93], ["P", 2.93, 0.0, -2.94]], "-1": [["In", 1.04, 1.34, 1.31], ["In", 1.02, -1.33, -1.35], ["In", -2.03, -1.03, 1.03], ["In", -2.03, 1.04, -1.03], ["P", 2.45, -0.02, 2.94], ["P", 2.44, 2.97, -0.06], ["P", 2.46, -2.97, -0.02], ["P", 2.44, 0.03, -2.98], ["As", -0.63, -2.75, 2.72], ["As", -0.69, 2.76, -2.75], ["As", -0.53, 2.86, 2.84], ["As", -0.59, -2.85, -2.84], ["In", 3.92, -1.46, 1.43], ["In", 3.94, 1.58, -1.61], ["P", -3.54, 2.95, 0.02], ["P", -3.54, 0.01, -2.94]]}}}, "notes": {"on all the methods": ["Charges from +3 to −3 were calculated, in a supercell of 48 atoms whose images lie 10.3 Å apart. There, at one mean-value k-point, away from Γ, VASP relaxed 38 defect structures with PBEsol, and then, with r²SCAN+rVV10, the best at each charge that the defect held. A relaxation stops, often at its first step in the second functional, once it is predicted to gain under 4 meV more in the first or 8 meV in the second (16 after its first step), and that gain is counted. One that runs out of steps may have up to 50 meV left. The size correction (after Kumagai and Oba) uses a static permittivity of 13.2. Of the structures in PBEsol, 12 began from random distortions, at charges of +1, 0 and −1. Where PBEsol left other forms near the best there, the lowest few were relaxed in r²SCAN+rVV10 too. Last, two in PBEsol began from the best structure of a nearby charge. That stage found no clearly lower state that is counted. Since the first supercell's size can decide between close structures, three more of them, at a charge of −1, were relaxed in r²SCAN+rVV10 in a larger one too. No clearly lower state came of that.", "Only the nearest neighbours are listed, so longer bonds may be left out.", "Every value leaves out spin–orbit coupling, which in r²SCAN+rVV10 narrows the host's gap by 0.05 eV (6%).", "The host was relaxed with its symmetry kept. On a coarser k-mesh that both codes took, VASP's gap with the supercell's PAW files differs from our DFT code's in HSE06 by −0.004 eV (−0.3%), and in DD-RSH-CAM by −0.033 eV (−2.8%).", "DD-RSH-CAM's share of exact exchange comes from the electronic permittivity in r²SCAN, and wasn't made self-consistent. Fitted to the screening in the random-phase approximation on r²SCAN's bands, its inverse range is 1.20 Å⁻¹.", "The search can still miss a lower structure. In 91 settled defects of a random sample, twelve further random starting structures at each charge that they held lowered the least energy at some Fermi level by over 0.1 eV in 11, in r²SCAN's first supercell. The median of those falls was 0.4 eV (17% of the gap), and the largest 1.9 eV. Counting unstable charges too, 27 of 424 states fell by over 0.1 eV. This record's values include no such further random structures.", "To scale any error here, 0.1 eV is 8.7% of this crystal's gap in HSE06. The tests and other runs of ours that the methods' notes cite mostly used earlier builds of the programs."], "on r²SCAN+rVV10": ["Aligned by the mean electrostatic potential, HSE06's valence-band top lies 0.21 eV below r²SCAN+rVV10's, and its conduction-band bottom 0.12 eV above r²SCAN+rVV10's, whose gap is 0.81 eV with the supercell's settings. Unless it is said below, a deep level stays put while those edges move, so its depth changes by that edge's shift.", "With r²SCAN+rVV10, VASP also relaxed the states that are stable or nearly so in a larger supercell, of 96 atoms whose images lie 14.5 Å apart, and corrected them likewise. That changed their energies by 0.00 eV at +1, −0.16 eV at 0 and −0.15 eV at −1. In that cell they and the perfect crystal were last relaxed with four k-points in place of one, which by itself changed their energies by up to 0.06 eV. The results include those changes, while the structures and the relaxation that follows a capture are the first cell's. Any other charge takes the change of the nearest one that was repeated. Counting from the valence-band top, the first cell alone gave (+1/−1) at 1.08 eV. A still larger cell might move (+1/0) by up to as much again, either way.", "At a charge of +1, it has 4 In at 2.33 Å, where P had 4 In at 2.56 Å. At a charge of 0, with one unpaired electron and 42% of the atoms' spin on four In, it has 4 In at 2.29 Å, where P had 4 In at 2.56 Å. At a charge of −1, it has 4 In at 2.15 to 2.50 Å, where P had 4 In at 2.56 Å, and lies 0.6 Å off the site.", "These energies put the crystal 4 meV per atom above its competing phases of other formulas, which is within the functional's error, so it is taken as level with them, which narrows the chemical potentials' range or fixes them.", "At a charge of 0 the defect can capture a hole from the valence-band top, which frees 0.94 eV. The atoms then move, by 1.6 amu^½ Å in mass-weighted distance, and give 0.14 eV to phonons, so the emission peaks at 0.80 eV. Of that relaxation, 0.04 eV is the correction for the cell's size, mostly for the ions' polarisation beyond it. The motion and its forces are only those within the cell. By the forces that set off that motion, the phonons' mean energy is 26 meV, and so the Huang–Rhys factor is 5.4. That makes the band 0.14 eV wide at half its height in the cold, and 0.21 eV at 300 K. The two states' parabolas cross 1.1 eV up, which is the classical barrier to capture without light. Any error in HSE06's gap passes into these energies. Stiff modes rule the phonons' mean energy, so the Huang–Rhys factor is a lower bound. In our tests of an earlier version of this method in GaN, emission peaks were 0.15 to 0.9 eV too low, or 4 to 26% of its gap.", "With the Fermi level at the valence-band top, the formation energy is 3.43 eV at a charge of +3, 3.49 eV at +2, 5.48 eV at −2 and 7.51 eV at −3. By these runs those charges are never stable, and in a larger cell the defect may not keep them.", "O₂ is taken as no richer than at 1000 K and 1 bar, and all else is at 0 K.", "The level (0/−1) lies inside r²SCAN's own conduction band, and would leave the gap if it moved with that edge to HSE06's. The level (0/−1) lies so near the conduction-band bottom that the charge −1 may not be stable. The charge 0 is stable by only 0.06 eV, which is within this method's error, so it may not be stable at all.", "The chemical potentials rest on energies at 0 K in r²SCAN+rVV10, by our DFT code, of the elements, the host and any competing phases, each relaxed within its symmetry and searched for lower magnetic states in small cells. Those phases were picked from lists of known and predicted crystals by earlier calculations and learned potentials' estimates, so one may have been missed. Unmeasured cells that seem to be only the host with a little of the guest weren't counted."], "on HSE06": ["Our DFT code then relaxed the perfect cell and seven of the defect's structures in HSE06, on the same lattice but without dispersion forces. The perfect cell's atoms hardly moved. The valence-band top and the gap of 1.15 eV are HSE06's by our DFT code for the crystal's own cell, whose atoms were relaxed likewise, but on a k-mesh and with its symmetry kept. That hardly changed the gap.", "At each structure's end our DFT code searched for a lower electronic state, with the net spin free. The atoms were held in that search, so it can miss a state that is lower only once they have moved. For the states that count it found none more than 0.03 eV lower.", "With r²SCAN+rVV10, VASP also relaxed the states that are stable or nearly so in a larger supercell, of 96 atoms whose images lie 14.5 Å apart, and corrected them likewise. That changed their energies by 0.00 eV at +1, −0.16 eV at 0 and −0.15 eV at −1. In that cell they and the perfect crystal were last relaxed with four k-points in place of one, which by itself changed their energies by up to 0.06 eV. HSE06 wasn't run in that cell, and its energies at those charges are given the same changes. A still larger cell might move a level by up to as much again, either way. Any other charge takes the change of the nearest one that was repeated.", "As the Fermi level rises through the gap, the defect's charge goes from +1 to 0, then −1. (+1/0) lies 1.01 eV above the valence-band top and 0.14 eV below the conduction-band bottom. (0/−1) lies 1.05 eV above the valence-band top and 0.09 eV below the conduction-band bottom.", "Counting from the valence-band top, the study from r²SCAN+rVV10's energies, in the same gap, has (+1/0) at 0.94 eV; (0/−1) at 1.07 eV.", "At a charge of +1, it has 4 In at 2.34 Å, where P had 4 In at 2.56 Å. At a charge of 0, with one unpaired electron and 47% of the atoms' spin on four In and one O, it has 4 In at 2.30 Å, where P had 4 In at 2.56 Å. At a charge of −1, it has 4 In at 2.09 to 2.62 Å, where P had 4 In at 2.56 Å, and lies 0.7 Å off the site.", "The defect's own relaxation in HSE06 gained 0.01 eV at +3, 0.02 eV at +2, 0.01 eV at +1, 0.01 eV at 0, 0.06 eV at −1, 0.11 eV at −2 and 0.03 eV at −3.", "The charge 0 is stable by only 0.02 eV, which is within this method's error, so it may not be stable at all. The level (0/−1) lies so near the conduction-band bottom that the charge −1 may not be stable."], "on DD-RSH-CAM": ["Our DFT code then relaxed the perfect cell and seven of the defect's structures in DD-RSH-CAM, on the same lattice but without dispersion forces. The perfect cell's atoms hardly moved. The valence-band top and the gap of 1.18 eV are DD-RSH-CAM's by our DFT code for the crystal's own cell, whose atoms were relaxed likewise, but on a k-mesh and with its symmetry kept. That hardly changed the gap. DD-RSH-CAM's share of exact exchange falls from 100% at short range to 10% at long range, which is the inverse of the crystal's electronic permittivity, and is half way between at 0.4 Å.", "At each structure's end our DFT code searched for a lower electronic state, with the net spin free. The atoms were held in that search, so it can miss a state that is lower only once they have moved. For the states that count it found none more than 0.03 eV lower.", "With r²SCAN+rVV10, VASP also relaxed the states that are stable or nearly so in a larger supercell, of 96 atoms whose images lie 14.5 Å apart, and corrected them likewise. That changed their energies by 0.00 eV at +1, −0.16 eV at 0 and −0.15 eV at −1. In that cell they and the perfect crystal were last relaxed with four k-points in place of one, which by itself changed their energies by up to 0.06 eV. DD-RSH-CAM wasn't run in that cell, and its energies at those charges are given the same changes. A still larger cell might move a level by up to as much again, either way. Any other charge takes the change of the nearest one that was repeated.", "As the Fermi level rises through the gap, the defect's charge goes from +1 to 0, then −1. (+1/0) lies 0.98 eV above the valence-band top and 0.19 eV below the conduction-band bottom. (0/−1) lies 1.09 eV above the valence-band top and 0.09 eV below the conduction-band bottom.", "Counting from the valence-band top, the study from r²SCAN+rVV10's energies, in HSE06's gap of 1.1 eV, has (+1/0) at 0.94 eV; (0/−1) at 1.07 eV. That puts (+1/0) 0.21 eV and (0/−1) 0.08 eV below HSE06's conduction-band bottom.", "At a charge of +1, it has 4 In at 2.33 Å, where P had 4 In at 2.56 Å. At a charge of 0, with one unpaired electron and 46% of the atoms' spin on four In and one O, it has 4 In at 2.28 Å, where P had 4 In at 2.56 Å. At a charge of −1, it has 4 In at 2.08 to 2.54 Å, where P had 4 In at 2.56 Å, and lies 0.6 Å off the site.", "The defect's own relaxation in DD-RSH-CAM gained 0.02 eV at +3, 0.03 eV at +2, 0.00 eV at +1, 0.00 eV at 0, 0.05 eV at −1, 0.04 eV at −2 and 0.06 eV at −3.", "At a charge of 0 the defect can capture a hole from the valence-band top, which frees 0.98 eV. The atoms then move, by 1.7 amu^½ Å in mass-weighted distance, and give 0.12 eV to phonons, so the emission peaks at 0.87 eV. Of that relaxation, 0.04 eV is the correction for the cell's size, mostly for the ions' polarisation beyond it. The motion and its forces are only those within the cell. They relax too little within the cell for the phonons' energy to be told from noise, but by a classical estimate the band is 0.18 eV wide at half its height at 300 K. As it came, that energy is 29 meV, for a Huang–Rhys factor of 4.0, which is only for information. The two states' parabolas cross 1.6 eV up, which is the classical barrier to capture without light. Any error in DD-RSH-CAM's gap passes into these energies. With so little relaxation the barrier can't be told from noise either. This hybrid's light, as it's calculated here, wasn't checked against measurement.", "The charge 0 is stable by only 0.06 eV, which is within this method's error, so it may not be stable at all. The level (0/−1) lies so near the conduction-band bottom that the charge −1 may not be stable."]}, "run_times": ["HSE06 single point, with a search for lower states, in our DFT code (48 atoms): 827 s on 8 vCPUs (Intel Xeon).", "HSE06 relaxation, with a search for lower states, in our DFT code, 8 runs (48 atoms): 422 to 3,707 s each on 8 vCPUs (AMD EPYC, Intel Xeon).", "HSE06 band edges of the host in our DFT code, 2 runs (8 atoms): 12 to 28 s each on 16 vCPUs (AMD EPYC, Intel Xeon).", "HSE06 relaxation of the host's own cell in our DFT code (8 atoms): 31 s on 8 vCPUs (Intel Xeon).", "DD-RSH-CAM single point, with a search for lower states, in our DFT code, 2 runs (48 atoms): 303 to 925 s each on 8 vCPUs (Intel Xeon).", "DD-RSH-CAM relaxation, with a search for lower states, in our DFT code, 8 runs (48 atoms): 460 to 2,752 s each on 8 vCPUs (Intel Xeon).", "DD-RSH-CAM band edges of the host in our DFT code, 2 runs (8 atoms): 24 to 41 s each on 16 vCPUs (Intel Xeon).", "DD-RSH-CAM relaxation of the host's own cell in our DFT code (8 atoms): 18 s on 8 vCPUs (AMD EPYC).", "HSE06 single point of a reference in our DFT code, 2 runs (2 to 4 atoms): 10 to 20 s each on 8 vCPUs (AMD EPYC).", "r²SCAN+rVV10 single point, with a search for lower states, in our DFT code, 4 runs (48 atoms): 82 to 150 s each on 8 vCPUs (Intel Xeon).", "r²SCAN+rVV10 single point of a reference in our DFT code, 2 runs (2 to 4 atoms): 3 to 19 s each on 8 vCPUs (AMD EPYC).", "G₀W₀ of the host in our DFT code (8 atoms): 33 s on 16 vCPUs (Intel Xeon).", "G₀W₀ of a doped supercell in our DFT code, 2 runs (48 atoms): 216 to 724 s each on 16 vCPUs (Intel Xeon)."]}